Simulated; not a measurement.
{"formula": "CsIrPbH6", "space_group": "P3m1", "property": "refractive index and optical absorption", "method": {"name": "r²SCAN by independent particles, moved to HSE06's gap, without excitons, local fields, phonons or spin–orbit coupling", "program": "dft", "known_error": "In our tests on 54 crystals with direct gaps over 1.2 eV, it missed the refractive index measured below the gap by 3% on average, while Abbe numbers were about a quarter too high, and absorption near the edge was often only half the measured."}, "notes": ["If p, d or f levels of Ir and Pb form a band edge, spin–orbit coupling mixes them, which can brighten a weak or forbidden transition, though not one that parity forbids.", "If this gap lies between the filled and the empty d levels of Ir, excitations within that shell can absorb light far below it.", "The onsets share the error of HSE06's gap. In our tests on nine compounds of Pd, Pt or Ir without moments, none an oxide, fluoride or chloride, HSE06 missed the measured gap by 0.3 eV on average, either way.", "Coordinates of k are in the reciprocal axes of the conventional cell.", "The remaining notes are on the crystal's structure and ground state.", "The gap in r²SCAN is typically 20 to 30% too narrow, by our tests.", "With spin–orbit coupling a gap in r²SCAN is usually too narrow, so it needn't be nearer the real one than the gap without."], "caution": "Some of these results are doubtful; see the notes after them.", "structure": {"cell": {"a": 5.155, "c": 6.131}, "sites": [["Cs", "1a", 0, 0, 0], ["Ir", "1b", "1/3", "2/3", 0.4173], ["Pb", "1c", "2/3", "1/3", 0.5354], ["H", "3d", 0.1792, 0.8208, 0.5662], ["H", "3d", 0.4821, 0.5179, 0.2474]], "relaxed_in": "r²SCAN", "starting_structure": "a calculated one from the Alexandria database"}, "values": {"refractive_index_at_long_wavelengths": 2.16, "electronic_permittivity": 4.68, "refractive_index_at_589_nm": 2.28, "refractive_index_at_589_nm_by_polarisation": {"across c": 2.39, "along c": 2.05}, "birefringence_at_long_wavelengths": 0.264, "birefringence_at_589_nm": 0.331, "abbe_number": 12, "onset_of_direct_absorption_at_1_per_μm_eV": 3.14, "onset_above_band_gap_eV": 0.21, "onset_of_direct_absorption_at_10_per_μm_eV": 3.3, "direct_absorption_at_589_nm_per_μm": 0, "efficiency_of_an_ideal_solar_cell_0.5_μm_thick_by_direct_absorption_percent": 2.9}, "ground_state": {"method": "r²SCAN", "program": "dft", "energy_above_hull_meV_per_atom": 0, "magnetic_order": "none"}, "notes_on_the_results": {"notes": ["Every transition is moved up by 0.61 eV, which makes the least direct gap 3.14 eV, as in HSE06. The band gap in HSE06 is 2.93 eV, and without phonons nothing is absorbed between the two.", "The transition across r²SCAN's least direct gap, at a point near k = (0.5, 0, 0.29), is weak: its Kane energy 2|p|²/m is 0.11 eV, as a mean over polarisations (0.09 across c and 0.15 along c). The first transition at that point whose mean Kane energy is 1 eV or more lies 1.41 eV higher.", "Up to 10 eV, the mean ε₂, smoothed by 0.1 eV, has peaks of 2.9 at 3.5 eV, 4.3 at 4.7 eV, 7.4 at 5.9 eV and 5.5 at 7.5 eV.", "Sunlight (AM1.5G) offers 2.2 mA/cm² above the band gap of 2.93 eV, of which a film 500 nm thick on a mirror, with no reflection at its front, absorbs 1.2 by direct transitions. With only the radiative loss of a perfect absorber with that gap, a film's efficiency would be 2.9%.", "Spin–orbit coupling, which is left out, narrows the least direct gap by 0.17 eV, and may move the onsets by as much."]}, "run_times": {"this_property": ["HSE06 single point with band energies (9 atoms, 100 k-points, bands at 6 k-points): 22 s on 16 vCPUs (Intel Xeon).", "r²SCAN single point with independent-particle optics (9 atoms, 144 k-points, 58 bands, k·p interpolation between the k-points): 21 s on 4 vCPUs (Intel Xeon).", "r²SCAN single point with independent-particle optics (9 atoms, 144 k-points, 1 k-point for the optics, 21 empty bands): 24 s on 4 vCPUs (Intel Xeon).", "Together these used 8.9 vCPU-minutes."]}}